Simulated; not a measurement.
{"formula": "Cu2O", "space_group": "P2_1/m", "property": "surface energy and work function", "of": {"face": "(1 2 0)", "termination": "half a plane of Cu, with O at 0.72 Å beneath it as cut"}, "method": {"name": "r²SCAN on a slab", "program": "dft", "known_error": "In our r²SCAN tests, work functions were 0.2 eV too low on average and up to 0.7 (37 faces of 16 crystals), and five elements' mean surface energies within 21% of measurement; compounds' are untested."}, "notes": ["The surface stress is rough: in our test on one face of a metal, it went from 0.8 to 1.9 N/m with the mesh and the thickness.", "The cut leaves half of one plane on each side, and a face that ends in a whole plane can have very different values.", "The cut breaks 16.1 Cu–Cu (2.57 to 2.60 Å) and 10.7 Cu–O (1.86 to 1.88 Å) bonds per nm², for the two new faces together.", "The slab is bare and stoichiometric. A learned potential (PET-OMat) chose its cut and starting positions, from which r²SCAN relaxed it, with its middle held. A reconstruction may have been missed, and no other thickness was tried.", "The remaining notes are on the crystal's structure and ground state.", "r²SCAN binds monovalent Cu in oxides too weakly against divalent Cu and the metal, by about 0.1 eV for each Cu atom in our test against measurement. So it makes Cu₂O unstable against CuO and Cu, though the real one is stable.", "r²SCAN puts Cu's and Ag's filled d levels too high, so such a compound's gap is typically 0.8 to 1.5 eV too narrow, and can close."], "caution": "Some of these results are doubtful; see the notes after them.", "values": {"surface_energy_J_per_m2": 0.75, "work_function_eV": null, "tensile_surface_stress_averaged_over_directions_N_per_m": 0.9, "outer_atoms_move_out_from_slab_middle_A": {"Cu": -1.69}}, "structure": {"cell": {"a": 3.211, "b": 5.191, "c": 4.547, "beta": 99.09}, "sites": [["Cu", "2a", 0, 0, 0], ["Cu", "2d", 0.5, 0, 0.5], ["O", "2e", 0.1433, 0.25, 0.2929]], "relaxed_in": "r²SCAN", "starting_structure": "a calculated one from the Open Quantum Materials Database", "slab": {"atoms": 72, "thickness_A": 12.0, "surface_cell": {"a": 8.26, "b": 9.09, "gamma": 97.1}}}, "ground_state": {"method": "r²SCAN", "program": "dft", "energy_above_hull_meV_per_atom": 162, "magnetic_order": "none"}, "notes_on_the_results": {"notes": ["The crystal has next to no gap, but the slab has one of 0.52 eV, and its Fermi level is taken at the middle of that. So its levels are unreliable, and aren't given as values.", "Relaxing forms new Cu–O bonds of 1.83 Å in place of severed ones.", "It moves Cu atoms by up to 2.7 Å, so the values are of a face that has rearranged, and may no longer end as it was cut.", "Another cut of this face gives 0.62 J/m², as the mean of its two sides.", "Another cut of this face gives 0.71 J/m², as the mean of its two sides.", "The remaining notes are on the crystal's structure and ground state.", "The crystal's relaxation began in space group P2_1 with 6 atoms in the primitive cell, and ended within 0.03 Å of the higher symmetry of space group P2_1/m.", "Another structure of this formula, a measured one (COD 9007497) in space group Pn-3m, lies 136 meV per atom below the crystal."]}, "run_times": {"this_property": ["The learned potential PET-OMat, first guess at the structure, which DFT may not use (6 atoms): 6 s on 4 vCPUs (AMD EPYC).", "The learned potential PET-OMat, screening and relaxations of candidate slabs, 4 runs (at most 112 atoms): from 2.0 min (1 face) to 9.0 min (14 faces) on 16 vCPUs (AMD EPYC), summing to 17 min.", "r²SCAN relaxation in a fixed cell, 6 runs (cell with vacuum): from 67 s (30 atoms, 56 k-points, 6 steps) to 3.9 min (72 atoms, 20 k-points, 6 steps) on 16 vCPUs (AMD EPYC), summing to 18 min.", "r²SCAN single point, 11 runs: from 20 s (6 atoms, 2,772 k-points) to 3.6 min (72 atoms, 42 k-points, cell with vacuum) on 16 vCPUs (AMD EPYC), summing to 19 min.", "r²SCAN single point with band energies, 5 runs (cell with vacuum): from 72 s (30 atoms, 132 k-points, bands at 28 k-points) to 4.5 min (60 atoms, 56 k-points, bands at 20 k-points) on 16 vCPUs (AMD EPYC), summing to 18 min.", "Together these used 19 vCPU-hours.", "These runs were for 6 cuts of its faces together."]}}